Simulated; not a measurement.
{"formula": "RhIrIn2", "space_group": "P4/mmm", "property": "orbital make-up of the electronic states", "method": {"name": "r²SCAN, with Löwdin's projections of the states", "program": "our DFT code", "known_error": "In our tests on 61 crystals, our DFT code and VASP agreed within 0.05 eV on a centre and 1 point on a share nine times in ten, but another choice of orbitals often changes a share by 10 to 60% of itself, and typically moves a centre by 0.1 eV, or by 0.3 for an early metal's d and 0.7 for a metal's p."}, "notes": ["Our DFT code projects the states on free atoms' orbitals, made orthogonal by Löwdin's method, and our own script averages over energy, so counts and shares are approximate.", "A shell's centre is the mean energy of the middle 80% of its filled states, over all its element's atoms, and its marks are the means around their 10% and 90% points. Its count includes its share of the bonds, so a formally empty shell has one too.", "Energies are from the Fermi level, and states are counted down to −12 eV, or −17 for In 5s and In 5p. A shell may have gaps between its marks, so its centre is a mean and needn't be a level. Weight in a distant band can pull a mark far out, and the centre too.", "Densities of states are of both spins, and are converged to about 5%, except beside narrow peaks and in dips. Those at the Fermi level are averaged over about 0.1 eV, so beside a steep edge they take in its tail.", "The rest of the states lies in shells that aren't named, such as most elements' outer s, or in no orbital, as between the atoms. Most metals' empty p shells aren't projected on, so their neighbours' counts and shares take in part of that weight.", "These states are calculated without spin–orbit coupling, which would split In 5p and Ir 5d."], "structure": {"cell": {"a": 4.588, "c": 3.156}, "sites": [["Rh", "1a", 0, 0, 0], ["Ir", "1c", 0.5, 0.5, 0], ["In", "2e", 0, 0.5, 0.5]], "relaxed_in": "r²SCAN", "starting_structure": "a calculated one from the Alexandria database"}, "values": {"filled_shells": {"Rh 4d": {"electrons_per_atom": 8.5, "centre_eV": -2.51, "lower_mark_eV": -4.5, "upper_mark_eV": -1.2}, "Ir 5d": {"electrons_per_atom": 8.2, "centre_eV": -2.89, "lower_mark_eV": -5.1, "upper_mark_eV": -1.4}, "In 5s": {"electrons_per_atom": 0.9, "centre_eV": -7.26, "lower_mark_eV": -9.7, "upper_mark_eV": -4.7}, "In 5p": {"electrons_per_atom": 2.0, "centre_eV": -4.57, "lower_mark_eV": -8.4, "upper_mark_eV": -1.7}}, "states_at_the_fermi_level_per_eV_per_atom": 0.43, "mean_states_per_eV_per_atom_in_ranges_from_the_fermi_level": {"−1.5 to 0 eV": 0.44, "−0.3 to 0 eV": 0.36, "0 to 0.3 eV": 0.43, "0 to 1.5 eV": 0.44}, "shares_at_the_fermi_level_percent": {"Rh 4d": 42, "Ir 5d": 30, "In 5p": 18, "In 5s": 2, "the rest": 7}, "states_at_the_fermi_level_per_eV_per_atom_of_its_element": {"Rh 4d": 0.71, "Ir 5d": 0.52, "In 5s": 0.021, "In 5p": 0.16}}, "ground_state": {"method": "r²SCAN", "program": "our DFT code", "energy_above_hull_meV_per_atom": 52, "magnetic_order": "none"}, "repeats": [{"of": "the analysis of the shells", "report": ["Our own script projected VASP's r²SCAN states of our DFT code's structure on free atoms' orbitals, made orthogonal by Löwdin's method, so counts and shares are approximate.", "Filled states per atom, of the shells that this analysis covers, with their centre, and in brackets their mean energies around the 10% and the 90% mark: Rh 4d, 8.5 electrons at −2.51 eV (−4.55 to −1.23); Ir 5d, 8.2 electrons at −2.89 eV (−5.16 to −1.36); In 5s, 0.9 electrons at −7.26 eV (−9.79 to −4.63); In 5p, 2.0 electrons at −4.63 eV (−8.50 to −1.74).", "Energies are from the Fermi level, and states are counted down to −12 eV, or −17 for In 5s and In 5p. A shell may have gaps between its marks, and a little weight in a distant band can pull either one far out."]}, {"of": "the analysis of the Fermi level", "report": ["Our own script projected VASP's r²SCAN states of our DFT code's structure on free atoms' orbitals, made orthogonal by Löwdin's method, so counts and shares are approximate.", "States at the Fermi level, per eV and per atom of each element: Rh 4d 0.710, Ir 5d 0.510, In 5s 0.021 and In 5p 0.155. So the states there are 42% Rh 4d, 30% Ir 5d, 2% In 5s, 18% In 5p and 8% in other orbitals.", "All the states, of both spins, per eV and atom: 0.425 at the Fermi level. Below it they average 0.355 over 0.3 eV and 0.447 over 1.5 eV, and above it 0.434 and 0.440.", "Within 1.5 eV of the Fermi level, and averaged over about 0.1 eV, that density is highest (1.60) at the lower end of that range. It is lowest (0.21) at −0.35 eV."]}], "notes_on_the_results": {"notes": ["Within 1.5 eV of the Fermi level the density of states, per eV and atom and averaged over about 0.1 eV, is highest (1.59) at the lower end of that range. Within 1.5 eV of the Fermi level it is lowest (0.21) at −0.35 eV."]}, "run_times": {"this_property": ["Our DFT code, r²SCAN single point with density of states (4 atoms, 704 k-points, 4,116-point k-mesh for the density of states): 25 s on 4 vCPUs (Intel Xeon)."]}}